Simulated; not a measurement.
{"formula": "C8H13NO3", "space_group": "P-1", "property": "spin–orbit splittings at the band edges", "method": {"name": "r²SCAN with spin–orbit coupling", "program": "dft", "known_error": "In our tests on 11 semiconductors with no atom heavier than tellurium, r²SCAN's split-off energies were typically 5% under the measured ones (in Carrier and Wei, arXiv:cond-mat/0403409), while its gaps are usually too narrow, and its spin splittings have had only one test against measurement (Sakano et al., arXiv:1205.3005)."}, "notes": ["The bands, and so the gap, were made self-consistent with spin–orbit coupling, with no atom moved.", "The crystal has an inversion, which with time reversal keeps every level twofold, so no band's spins are split.", "Coordinates of k are in the reciprocal axes of the conventional cell.", "The remaining notes are on the crystal's structure and ground state.", "In a crystal of molecules, the gap in r²SCAN+rVV10 was typically 35 to 45% narrower than by G₀W₀ in our tests."], "values": {"r²SCAN_gap_without_the_coupling_eV": 4.36, "r²SCAN_gap_with_the_coupling_eV": 4.36, "valence_top_at": "zone-boundary point k = (0, 0.5, 0)", "conduction_bottom_at": "zone-boundary point k = (0.5, 0, −0.5)", "valence_spin_splitting_meV": 0, "valence_spin_splitting_coefficient_α_eV_Å": 0, "conduction_spin_splitting_meV": 0, "conduction_spin_splitting_coefficient_α_eV_Å": 0}, "structure": {"cell": {"a": 4.968, "b": 8.446, "c": 10.596, "alpha": 111.2, "beta": 101.44, "gamma": 93.61}, "sites": [["C", "2i", 0.0677, 0.4416, 0.3197], ["C", "2i", 0.1452, 0.3915, 0.181], ["C", "2i", 0.2954, 0.1811, 0.686], ["C", "2i", 0.3116, -0.0106, 0.6242], ["C", "2i", 0.315, 0.243, 0.8432], ["C", "2i", 0.4039, 0.9951, 0.1453], ["C", "2i", 0.4218, 0.0508, 0.302], ["C", "2i", 0.4356, 0.8095, 0.0855], ["H", "2i", 0.1018, 0.2101, 0.6349], ["H", "2i", 0.1548, 0.503, 0.1513], ["H", "2i", 0.1342, 0.9164, 0.6356], ["H", "2i", 0.1312, 0.1818, 0.8599], ["H", "2i", 0.2045, 0.5845, 0.513], ["H", "2i", 0.2118, 0.0205, 0.091], ["H", "2i", 0.2431, 0.9829, 0.3169], ["H", "2i", 0.3, 0.9468, 0.5127], ["H", "2i", 0.3538, 0.3554, 0.1933], ["H", "2i", 0.3205, 0.3817, 0.8908], ["H", "2i", 0.4082, 0.1879, 0.3471], ["H", "2i", 0.4645, 0.2525, 0.6671], ["H", "2i", 0.4217, 0.9298, 0.867], ["O", "2i", 0.0349, 0.7497, 0.9238], ["O", "2i", 0.1428, 0.6248, 0.6643], ["O", "2i", 0.2538, 0.5611, 0.4205], ["N", "2i", 0.2687, 0.689, 0.9832]], "relaxed_in": "r²SCAN+rVV10", "starting_structure": "a measured one from the Crystallography Open Database"}, "ground_state": {"method": "r²SCAN+rVV10", "program": "dft", "energy_above_hull_meV_per_atom": 205, "magnetic_order": "none"}, "notes_on_the_results": {"notes": ["Without the coupling, neither edge is a threefold level that lies clear of the other bands, so no split-off energy is given.", "The remaining notes are on the crystal's structure and ground state.", "Its volume ends 6% smaller than in the measured structure from which it began. The calculation leaves out thermal and zero-point expansion."]}, "run_times": {"this_property": ["r²SCAN single point, 2 runs (50 atoms): 6 s (36 k-points) and 14 s (112 k-points) on 16 vCPUs (AMD EPYC).", "r²SCAN single point with band energies, 3 runs (50 atoms, 36 k-points): from 8 s (bands at 15 k-points) to 17 s (bands at 109 k-points) on 16 vCPUs (AMD EPYC), summing to 36 s.", "r²SCAN+SOC single point with band energies (50 atoms, 36 k-points, with a search for the band edges over many further k-points): 21 s on 16 vCPUs (AMD EPYC).", "Together these used 21 vCPU-minutes."]}}